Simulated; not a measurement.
{"material": "K₀.₅Na₀.₅NbO₃/NaTaO₃ on SrTiO₃(001)", "family": "junctions of perovskite oxides", "design": {"substrate": "SrTiO3", "face": "001", "first": "K0.5Na0.5NbO3", "second": "NaTaO3"}, "junction": "K₀.₅Na₀.₅NbO₃/NaTaO₃ on SrTiO₃(001)", "structure": "perovskite", "substrate": "SrTiO₃", "face": "(001)", "method": {"program": "dft", "version": "0.2.0 for most permittivities and relaxations of superlattices", "settings": "PAW at 520 eV. Each layer is relaxed in r²SCAN as a strained bulk crystal. Its band edges are those of a dielectric-dependent hybrid, which is PBE0 with its share of exact exchange set once to the inverse of the layer's electronic permittivity in r²SCAN. r²SCAN adds the shifts from a finer k-mesh and from spin–orbit coupling. The potentials at the atoms of an r²SCAN superlattice line up the two layers, whose middles are held while the interfaces relax, and the barriers are the mean of its two interfaces'."}, "check_against_measurements": {"summary": "The barrier for holes was compared with five measured junctions (Schafranek et al., 2011; Treske et al., 2015; Baniecki et al., 2017; Kim et al., 2019; Hoffmann et al., 2026), which are too few for a verdict. Two of the five are photoemission values that their authors think 0.3 and 0.4 eV too small, and two more junctions were left out since laboratories disagree. Its mean error was 0.58 eV in a value, more than the measured values' mean size of 0.34 eV, and 0.43 eV in a change between two junctions, which beats predicting no change (0.73 eV) only through one of the five. Two barriers calculated as 1.1 eV were measured as 0.16 and 0.30 eV, and one calculated as −0.54 eV as 0.15 eV. HSE06, which hadn't been chosen beforehand, did better on the same five, with 0.37 eV in a value and 0.16 eV in a change. The barrier for electrons did worse than predicting no change, with a mean error of 1.2 eV on six junctions, whose values were derived from valence offsets and gaps, or from tunnelling fits that their authors call underestimates (Kim et al., 2017 and 2019; Cho et al., 2021). Alloys and the gaps are unchecked.", "properties": {"barrier for holes": {"bar": "missed, with too few cases, an error in a change of 0.43 eV, against a bar of 0.35 and 0.73 for predicting no change, and an error in a value of 0.58 eV, against a bar of 0.17", "least_change_taken_as_resolved": "0.75 eV"}}, "failed": {"barrier for electrons": "an error in a change of 0.83 eV, against a bar of 0.13 and 0.27 for predicting no change"}}, "warnings": "An alloy is one small ordered cell, the interfaces are undoped, and the atoms don't vibrate. Whether a layer could be grown, or would relax its strain, separate or take another structure, is untested. Each bulk layer keeps a centre of inversion, so a ferroelectric is calculated unpolarised. The superlattice's free planes can polarise. In five junctions with a titanate, barring their moves in the plane changed the r²SCAN line-up by up to 0.05 eV. Relaxed in the DFT code's r²SCAN, eleven alloys' lattice constants lay from 0.1% below to 0.8% above the interpolated ones, so an alloy's strains can be out by that much. Two B cations in equal amounts are in rock-salt order, whose gap may be far from a random alloy's. The layers share an AO plane at one interface and a BO₂ plane at the other, and the barriers are the mean of the two. Those planes leave no charge even where the cations' valences differ, so any electron gas is left out.", "definitions": "The barrier for electrons is the second layer's conduction edge less the first's, and that for holes is the first's valence edge less the second's. Of the four methods, the last is the result, and the only one that the check against measurements speaks of. The substrate only sets the lattice in the plane. Strain is positive under tension, against a lattice that in an alloy is interpolated linearly between calculated ones.", "barriers_from_the_first_layer_into_the_second_eV": {"r²SCAN": {"electrons": 0.899, "holes": 0.167}, "HSE06": {"electrons": 0.993, "holes": 0.163}, "dielectric-dependent hybrid": {"electrons": 1.068, "holes": 0.349}, "that hybrid with spin–orbit coupling": {"electrons": 0.987, "holes": 0.355}}, "calculated_alignment": "straddling (type I)", "layers": [{"material": "K₀.₅Na₀.₅NbO₃", "is_an_ordered_model_of_an_alloy": true, "strains_along_the_cell_vectors_in_the_plane_percent": [-0.86, -0.86], "principal_strains_in_the_plane_percent": [-0.86, -0.86], "strain_along_the_growth_percent": 1.18, "mean_bonds_A": {"Nb–O": 1.977}, "mean_B_O_B_angles_degrees": {"in the plane": 167.0, "across the plane": 170.6}, "electronic_permittivity_r2scan": 5.58, "share_of_exact_exchange": 0.179, "orbitals_of_the_edges_r2scan": {"valence": {"O 2p": 0.998}, "conduction": {"O 2p": 0.012, "Nb 4d": 0.988}}, "gap_eV": {"r²SCAN": 2.1, "HSE06": 2.992, "dielectric-dependent hybrid": 3.136, "that hybrid with spin–orbit coupling": 3.11}, "structure_before_relaxing_A": {"symbols": ["O", "O", "O", "O", "O", "O", "O", "O", "O", "O", "O", "O", "Nb", "Nb", "Nb", "Nb", "K", "Na", "K", "Na"], "cell": [[5.524, 0.0, 0.0], [0.0, 5.524, 0.0], [0.0, 0.0, 7.921012]], "positions": [[1.2429, 1.5191, -0.198025], [4.0049, 1.2429, 0.198025], [1.5191, 4.2811, -0.198025], [4.2811, 4.0049, 0.198025], [0.2762, 0.0, 1.980253], [2.4858, 2.762, 1.980253], [1.2429, 1.5191, 4.158531], [4.0049, 1.2429, 3.762481], [1.5191, 4.2811, 4.158531], [4.2811, 4.0049, 3.762481], [-0.2762, 0.0, 5.940759], [3.0382, 2.762, 5.940759], [0.0, 0.0, 0.0], [2.762, 2.762, 0.0], [0.0, 0.0, 3.960506], [2.762, 2.762, 3.960506], [2.762, 0.0, 1.980253], [0.0, 2.762, 1.980253], [2.762, 0.0, 5.940759], [0.0, 2.762, 5.940759]]}, "structure_after_relaxing_A": {"symbols": ["O", "O", "O", "O", "O", "O", "O", "O", "O", "O", "O", "O", "Nb", "Nb", "Nb", "Nb", "K", "Na", "K", "Na"], "cell": [[5.524, 0.0, 0.0], [0.0, 5.524, 0.0], [0.0, 0.0, 7.97265]], "positions": [[1.229805, 1.532204, 7.80668], [4.019545, 1.257554, 0.00034], [1.504455, 4.266446, 7.972309], [4.294195, 3.991796, 0.165969], [0.086531, 0.139496, 1.993162], [2.622087, 2.675899, 1.993162], [1.229805, 1.532204, 4.152294], [4.019545, 1.257554, 3.985984], [1.504455, 4.266446, 3.986665], [4.294195, 3.991796, 3.820356], [5.437469, -0.139496, 5.979487], [2.901913, 2.848101, 5.979487], [-0.0, 0.0, 0.0], [2.762, 2.762, 0.0], [-0.0, 0.0, 3.986325], [2.762, 2.762, 3.986325], [2.787848, -0.02588, 1.993162], [0.032232, 2.729643, 1.993162], [2.736152, 0.02588, 5.979487], [-0.032232, 2.794357, 5.979487]]}}, {"material": "NaTaO₃", "is_an_ordered_model_of_an_alloy": false, "strains_along_the_cell_vectors_in_the_plane_percent": [0.62, 0.62], "principal_strains_in_the_plane_percent": [0.62, 0.62], "strain_along_the_growth_percent": -0.06, "mean_bonds_A": {"Ta–O": 1.984}, "mean_B_O_B_angles_degrees": {"in the plane": 158.7, "across the plane": 157.6}, "electronic_permittivity_r2scan": 4.75, "share_of_exact_exchange": 0.211, "orbitals_of_the_edges_r2scan": {"valence": {"O 2p": 0.993}, "conduction": {"O 2p": 0.014, "Ta 5d": 0.986}}, "gap_eV": {"r²SCAN": 3.165, "HSE06": 4.148, "dielectric-dependent hybrid": 4.553, "that hybrid with spin–orbit coupling": 4.452}, "structure_before_relaxing_A": {"symbols": ["O", "O", "O", "O", "O", "O", "O", "O", "O", "O", "O", "O", "Ta", "Ta", "Ta", "Ta", "Na", "Na", "Na", "Na"], "cell": [[5.524, 0.0, 0.0], [0.0, 5.524, 0.0], [0.0, 0.0, 7.736289]], "positions": [[1.2429, 1.5191, -0.193383], [4.0049, 1.2429, 0.193383], [1.5191, 4.2811, -0.193383], [4.2811, 4.0049, 0.193383], [0.276234, 0.0, 1.934072], [2.485766, 2.762, 1.934072], [1.2429, 1.5191, 4.061527], [4.0049, 1.2429, 3.674761], [1.5191, 4.2811, 4.061527], [4.2811, 4.0049, 3.674761], [-0.276234, 0.0, 5.802216], [3.038234, 2.762, 5.802216], [0.0, 0.0, 0.0], [2.762, 2.762, 0.0], [0.0, 0.0, 3.868144], [2.762, 2.762, 3.868144], [2.762, 0.0, 1.934072], [0.0, 2.762, 1.934072], [2.762, 0.0, 5.802216], [0.0, 2.762, 5.802216]]}, "structure_after_relaxing_A": {"symbols": ["O", "O", "O", "O", "O", "O", "O", "O", "O", "O", "O", "O", "Ta", "Ta", "Ta", "Ta", "Na", "Na", "Na", "Na"], "cell": [[5.524, 0.0, 0.0], [0.0, 5.524, 0.0], [0.0, 0.0, 7.760217]], "positions": [[1.204579, 1.555827, 7.489258], [3.966579, 1.206173, 0.270959], [1.557421, 4.317827, 7.489258], [4.319421, 3.968173, 0.270959], [0.378922, 0.065236, 1.940054], [2.383078, 2.827236, 1.940054], [1.204579, 1.555827, 4.151068], [3.966579, 1.206173, 3.609149], [1.557421, 4.317827, 4.151068], [4.319421, 3.968173, 3.609149], [5.145078, -0.065236, 5.820163], [3.140922, 2.696764, 5.820163], [0.0, 0.0, 0.0], [2.762, 2.762, 0.0], [0.0, 0.0, 3.880108], [2.762, 2.762, 3.880108], [2.784828, -0.115817, 1.940054], [-0.022828, 2.646183, 1.940054], [2.739172, 0.115817, 5.820163], [0.022828, 2.877817, 5.820163]]}}], "superlattice": {"thicknesses_A": {"K₀.₅Na₀.₅NbO₃": 21.9, "NaTaO₃": 25.2}, "atoms_held": [1, 3, 6, 8, 11, 14, 17, 20, 23, 26, 29, 31, 34, 36, 39, 42, 45, 48, 51, 53, 56, 59, 63, 66, 70, 73, 76, 79, 82, 85, 89, 92, 95, 98, 102, 105, 108, 111, 115, 118], "structure_before_relaxing_A": {"symbols": ["O", "O", "O", "O", "O", "O", "O", "O", "O", "O", "O", "O", "O", "O", "O", "O", "O", "O", "O", "O", "O", "O", "O", "O", "O", "O", "O", "O", "O", "O", "O", "O", "O", "Nb", "Nb", "Nb", "Nb", "Nb", "Nb", "Nb", "Nb", "Nb", "Nb", "Nb", "K", "K", "K", "Na", "Na", "Na", "K", "K", "Na", "Na", "Na", "O", "O", "O", "O", "O", "O", "O", "O", "O", "O", "O", "O", "O", "O", "O", "O", "O", "O", "O", "O", "O", "O", "O", "O", "O", "O", "O", "O", "O", "O", "O", "O", "O", "O", "O", "O", "O", "O", "O", "Ta", "Ta", "Ta", "Ta", "Ta", "Ta", "Ta", "Ta", "Ta", "Ta", "Ta", "Ta", "Ta", "Na", "Na", "Na", "Na", "Na", "Na", "Na", "Na", "Na", "Na", "Na", "Na", "Na"], "cell": [[5.524, 0.0, 0.0], [0.0, 5.524, 0.0], [0.0, 0.0, 47.145493]], "positions": [[1.229805, 1.532204, 46.979523], [1.229805, 1.532204, 7.80668], [1.229805, 1.532204, 15.77933], [4.019545, 1.257554, 7.97299], [4.019545, 1.257554, 15.94564], [1.504455, 4.266446, 47.145152], [1.504455, 4.266446, 7.972309], [1.504455, 4.266446, 15.944959], [4.294195, 3.991796, 8.138619], [4.294195, 3.991796, 16.111269], [0.086531, 0.139496, 1.993162], [0.086531, 0.139496, 9.965812], [0.086531, 0.139496, 17.938462], [2.622087, 2.675899, 1.993162], [2.622087, 2.675899, 9.965812], [2.622087, 2.675899, 17.938462], [1.229805, 1.532204, 4.152294], [1.229805, 1.532204, 12.124944], [1.229805, 1.532204, 20.097594], [4.019545, 1.257554, 3.985984], [4.019545, 1.257554, 11.958634], [4.019545, 1.257554, 19.931284], [1.504455, 4.266446, 3.986665], [1.504455, 4.266446, 11.959315], [1.504455, 4.266446, 19.931965], [4.294195, 3.991796, 3.820356], [4.294195, 3.991796, 11.793006], [4.294195, 3.991796, 19.765656], [5.437469, 5.384504, 5.979487], [5.437469, 5.384504, 13.952137], [2.901913, 2.848101, 5.979487], [2.901913, 2.848101, 13.952137], [2.901913, 2.848101, 21.924787], [0.0, 0.0, 0.0], [0.0, 0.0, 7.97265], [0.0, 0.0, 15.9453], [2.762, 2.762, 7.97265], [2.762, 2.762, 15.9453], [0.0, 0.0, 3.986325], [0.0, 0.0, 11.958975], [0.0, 0.0, 19.931625], [2.762, 2.762, 3.986325], [2.762, 2.762, 11.958975], [2.762, 2.762, 19.931625], [2.787848, 5.49812, 1.993162], [2.787848, 5.49812, 9.965812], [2.787848, 5.49812, 17.938462], [0.032232, 2.729643, 1.993162], [0.032232, 2.729643, 9.965812], [0.032232, 2.729643, 17.938462], [2.736152, 0.02588, 5.979487], [2.736152, 0.02588, 13.952137], [5.491768, 2.794357, 5.979487], [5.491768, 2.794357, 13.952137], [5.491768, 2.794357, 21.924787], [1.204579, 1.555827, 23.593883], [1.204579, 1.555827, 31.3541], [1.204579, 1.555827, 39.114317], [3.966579, 1.206173, 24.135801], [3.966579, 1.206173, 31.896018], [3.966579, 1.206173, 39.656235], [3.966579, 1.206173, 0.270959], [1.557421, 4.317827, 23.593883], [1.557421, 4.317827, 31.3541], [1.557421, 4.317827, 39.114317], [4.319421, 3.968173, 24.135801], [4.319421, 3.968173, 31.896018], [4.319421, 3.968173, 39.656235], [4.319421, 3.968173, 0.270959], [0.378922, 0.065236, 25.804896], [0.378922, 0.065236, 33.565113], [0.378922, 0.065236, 41.32533], [2.383078, 2.827236, 25.804896], [2.383078, 2.827236, 33.565113], [2.383078, 2.827236, 41.32533], [1.204579, 1.555827, 28.01591], [1.204579, 1.555827, 35.776127], [1.204579, 1.555827, 43.536344], [3.966579, 1.206173, 27.473991], [3.966579, 1.206173, 35.234208], [3.966579, 1.206173, 42.994425], [1.557421, 4.317827, 28.01591], [1.557421, 4.317827, 35.776127], [1.557421, 4.317827, 43.536344], [4.319421, 3.968173, 27.473991], [4.319421, 3.968173, 35.234208], [4.319421, 3.968173, 42.994425], [5.145078, 5.458764, 21.924788], [5.145078, 5.458764, 29.685005], [5.145078, 5.458764, 37.445222], [5.145078, 5.458764, 45.205439], [3.140922, 2.696764, 29.685005], [3.140922, 2.696764, 37.445222], [3.140922, 2.696764, 45.205439], [0.0, 0.0, 23.864842], [0.0, 0.0, 31.625059], [0.0, 0.0, 39.385276], [2.762, 2.762, 23.864842], [2.762, 2.762, 31.625059], [2.762, 2.762, 39.385276], [2.762, 2.762, 0.0], [0.0, 0.0, 27.74495], [0.0, 0.0, 35.505167], [0.0, 0.0, 43.265384], [2.762, 2.762, 27.74495], [2.762, 2.762, 35.505167], [2.762, 2.762, 43.265384], [2.784828, 5.408183, 25.804896], [2.784828, 5.408183, 33.565113], [2.784828, 5.408183, 41.32533], [5.501172, 2.646183, 25.804896], [5.501172, 2.646183, 33.565113], [5.501172, 2.646183, 41.32533], [2.739172, 0.115817, 21.924788], [2.739172, 0.115817, 29.685005], [2.739172, 0.115817, 37.445222], [2.739172, 0.115817, 45.205439], [0.022828, 2.877817, 29.685005], [0.022828, 2.877817, 37.445222], [0.022828, 2.877817, 45.205439]]}, "structure_after_relaxing_A": {"symbols": ["O", "O", "O", "O", "O", "O", "O", "O", "O", "O", "O", "O", "O", "O", "O", "O", "O", "O", "O", "O", "O", "O", "O", "O", "O", "O", "O", "O", "O", "O", "O", "O", "O", "Nb", "Nb", "Nb", "Nb", "Nb", "Nb", "Nb", "Nb", "Nb", "Nb", "Nb", "K", "K", "K", "Na", "Na", "Na", "K", "K", "Na", "Na", "Na", "O", "O", "O", "O", "O", "O", "O", "O", "O", "O", "O", "O", "O", "O", "O", "O", "O", "O", "O", "O", "O", "O", "O", "O", "O", "O", "O", "O", "O", "O", "O", "O", "O", "O", "O", "O", "O", "O", "O", "Ta", "Ta", "Ta", "Ta", "Ta", "Ta", "Ta", "Ta", "Ta", "Ta", "Ta", "Ta", "Ta", "Na", "Na", "Na", "Na", "Na", "Na", "Na", "Na", "Na", "Na", "Na", "Na", "Na"], "cell": [[5.524, 0.0, 0.0], [0.0, 5.524, 0.0], [0.0, 0.0, 47.145493]], "positions": [[1.241831, 1.517618, 46.938715], [1.229805, 1.532204, 7.80668], [1.203773, 1.573276, 15.759691], [4.019545, 1.257554, 7.97299], [4.02792, 1.294614, 15.977083], [1.573632, 4.294843, 46.982735], [1.504455, 4.266446, 7.972309], [1.524265, 4.308274, 15.934817], [4.294195, 3.991796, 8.138619], [4.282123, 4.021601, 16.122156], [0.140228, 0.145235, 2.004948], [0.086531, 0.139496, 9.965812], [0.126921, 0.140475, 17.942955], [2.540082, 2.695503, 1.996897], [2.622087, 2.675899, 9.965812], [2.55452, 2.692721, 17.944613], [1.200917, 1.573413, 4.189392], [1.229805, 1.532204, 12.124944], [1.210718, 1.532195, 20.154043], [4.025106, 1.292717, 3.95224], [4.019545, 1.257554, 11.958634], [3.948216, 1.153628, 19.900099], [1.530816, 4.311628, 4.013633], [1.504455, 4.266446, 11.959315], [1.590202, 4.300461, 20.104595], [4.2868, 4.013863, 3.807797], [4.294195, 3.991796, 11.793006], [4.396472, 3.88403, 19.66643], [5.42467, 5.40142, 5.981436], [5.437469, 5.384504, 13.952137], [2.917127, 2.850016, 5.981273], [2.901913, 2.848101, 13.952137], [3.088077, 2.776315, 21.891631], [0.003754, 0.043063, 0.005187], [0.0, 0.0, 7.97265], [-0.000871, -0.069869, 15.957424], [2.762, 2.762, 7.97265], [2.73179, 2.697967, 15.945001], [-0.007527, -0.085824, 3.980019], [0.0, 0.0, 11.958975], [0.002677, 0.096598, 19.950276], [2.717943, 2.687274, 3.997666], [2.762, 2.762, 11.958975], [2.83073, 2.855746, 19.929521], [2.786382, 5.475385, 1.999316], [2.787848, 5.49812, 9.965812], [2.784879, 5.490654, 17.940133], [0.010983, 2.665641, 2.051619], [0.032232, 2.729643, 9.965812], [0.045779, 2.70205, 17.881909], [2.739469, 0.014989, 5.986708], [2.736152, 0.02588, 13.952137], [5.453007, 2.735453, 6.005514], [5.491768, 2.794357, 13.952137], [5.557956, 2.899372, 21.857472], [1.193691, 1.584917, 23.563802], [1.204579, 1.555827, 31.3541], [1.201158, 1.558337, 39.106647], [3.964154, 1.195156, 24.044822], [3.966579, 1.206173, 31.896018], [3.959755, 1.198047, 39.648111], [3.982403, 1.189345, 0.072718], [1.608224, 4.359776, 23.637787], [1.557421, 4.317827, 31.3541], [1.559277, 4.318694, 39.126134], [4.350299, 3.956321, 24.11859], [4.319421, 3.968173, 31.896018], [4.324063, 3.963568, 39.658213], [4.374408, 3.91272, 0.284663], [0.358445, 0.095369, 25.790293], [0.378922, 0.065236, 33.565113], [0.368674, 0.096395, 41.323781], [2.41121, 2.796905, 25.788859], [2.383078, 2.827236, 33.565113], [2.3949, 2.803905, 41.325915], [1.200702, 1.559101, 28.008439], [1.204579, 1.555827, 35.776127], [1.193472, 1.580691, 43.550884], [3.957619, 1.190881, 27.481947], [3.966579, 1.206173, 35.234208], [3.964252, 1.201859, 43.052001], [1.564663, 4.319243, 27.984126], [1.557421, 4.317827, 35.776127], [1.596505, 4.355107, 43.481315], [4.330658, 3.957206, 27.465938], [4.319421, 3.968173, 35.234208], [4.339952, 3.96292, 42.984294], [5.238968, 5.37038, 21.893353], [5.155253, 5.452736, 29.680056], [5.145078, 5.458764, 37.445222], [5.219203, 5.384809, 45.210364], [3.135438, 2.7018, 29.680314], [3.140922, 2.696764, 37.445222], [3.095592, 2.779341, 45.211801], [0.015781, -0.019809, 23.84619], [0.0, 0.0, 31.625059], [0.001999, 0.000568, 39.382764], [2.762468, 2.753041, 23.841294], [2.762, 2.762, 31.625059], [2.765835, 2.758049, 39.386332], [2.805124, 2.805932, 0.021979], [0.004913, 0.001024, 27.737999], [0.0, 0.0, 35.505167], [0.007679, -0.023524, 43.260706], [2.771358, 2.758257, 27.735181], [2.762, 2.762, 35.505167], [2.752554, 2.749617, 43.270443], [2.789347, 5.406854, 25.775152], [2.784828, 5.408183, 33.565113], [2.787709, 5.40319, 41.339371], [5.514926, 2.636356, 25.78897], [5.501172, 2.646183, 33.565113], [5.504679, 2.632408, 41.326764], [2.764295, 0.128234, 21.890515], [2.741375, 0.112032, 29.674784], [2.739172, 0.115817, 37.445222], [2.759874, 0.102189, 45.216175], [0.025908, 2.878536, 29.679827], [0.022828, 2.877817, 37.445222], [0.015527, 2.871868, 45.251508]]}}, "run_times": ["r²SCAN relaxation of a strained layer in the DFT code, 4 runs (20 atoms): 19 to 55 s each on 16 vCPUs (AMD EPYC, Intel Xeon).", "r²SCAN bands and permittivity of a strained layer in the DFT code, 2 runs (20 atoms): 45 to 180 s each on 16 vCPUs (AMD EPYC, Intel Xeon).", "r²SCAN, HSE06, dielectric-dependent hybrid and spin–orbit levels of a strained layer in the DFT code, 2 runs (20 atoms): 89 to 133 s each on 16 vCPUs (AMD EPYC).", "r²SCAN relaxation of the superlattice (120 atoms): 429 s on 16 vCPUs (Intel Xeon)."]}